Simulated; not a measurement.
{"formula": "Ru(TeO3)2", "space_group": "P2_1/c", "property": "electric field gradients and quadrupole couplings", "method": {"name": "r²SCAN", "program": "dft", "known_error": "In our tests on 74 crystals, none a known magnet or with a U, 83 quadrupole couplings lay typically 10% from the measured ones, but small ones can be far off, and in four salts with nearly degenerate d orbitals Fe's Mössbauer splittings were mostly 1.6 to 3 times too large."}, "notes": ["The gradients are for atoms at rest. Vzz is the tensor's principal value of largest size. A coupling is the size of eQVzz/h, for the isotope's tabulated quadrupole moment Q (Stone, IAEA, INDC(NDS)-0833, 2021). A site's number counts its element's sites in the structure's order.", "Spin–orbit coupling is left out, which can move the gradients at and beside Te. In our tests it moved some heavy elements' by next to nothing, and Bi's in Bi₂Se₃ by over half.", "The gradients are those of the magnetic state, whose order, uneven filling of the orbitals or slight distortion can give a site a gradient or an asymmetry that the structure's symmetry forbids. Where it makes a site's atoms differ, the largest is given. An NQR line leaves out the hyperfine field of that order, which would split it.", "The remaining notes are on the crystal's structure and ground state.", "The magnetic orders were compared without spin–orbit coupling, which is strong on Ru, and can change which is lowest.", "r²SCAN can choose the wrong magnetic order, or give one to a crystal that really has none."], "caution": "The crystal's structure or ground state is in some doubt; see the notes after the results.", "values": {"sites": {"Ru": {"Vzz_1e21_V_per_m2": 18.8, "asymmetry": 0.07, "isotope": "101Ru", "quadrupole_coupling_size_MHz": 209, "highest_NQR_line_MHz": 62.5}, "Te": {"Vzz_1e21_V_per_m2": -42.4, "asymmetry": 0.08}, "O1": {"Vzz_1e21_V_per_m2": 10.2, "asymmetry": 0.54, "Vzz_axis": "at 13° to its shortest bond (to Te)", "isotope": "17O", "quadrupole_coupling_size_MHz": 6.3, "highest_NQR_line_MHz": 1.8}, "O2": {"Vzz_1e21_V_per_m2": 10.4, "asymmetry": 0.69, "Vzz_axis": "at 13° to its shortest bond (to Te)", "isotope": "17O", "quadrupole_coupling_size_MHz": 6.44, "highest_NQR_line_MHz": 1.8}, "O3": {"Vzz_1e21_V_per_m2": 9.92, "asymmetry": 0.5, "Vzz_axis": "towards a neighbouring Te", "isotope": "17O", "quadrupole_coupling_size_MHz": 6.14, "highest_NQR_line_MHz": 1.76}}}, "structure": {"cell": {"a": 5.402, "b": 7.105, "c": 9.17, "beta": 123.76}, "sites": [["Ru", "2a", 0, 0, 0], ["Te", "4e", 0.3122, 0.1585, 0.7903], ["O", "4e", 0.1869, 0.0881, 0.2468], ["O", "4e", 0.2757, 0.7145, 0.5845], ["O", "4e", 0.3067, 0.1516, -0.0032]], "relaxed_in": "r²SCAN", "starting_structure": "a calculated one from the Open Quantum Materials Database"}, "ground_state": {"method": "r²SCAN", "program": "dft", "energy_above_hull_meV_per_atom": 39, "magnetic_order": "antiferromagnetic"}, "notes_on_the_results": {"notes": ["By Löwdin's projections, O1's p orbital along the axis of Vzz holds 1.47 electrons, and the two across it 1.75 each on average; O2's p orbital along the axis of Vzz holds 1.46 electrons, and the two across it 1.75 each on average; O3's p orbital along the axis of Vzz holds 1.47 electrons, and the two across it 1.75 each on average. These counts move charge from anions to cations, so they compare only between sites with like neighbours, and to about 0.03 electron. In our tests such counts followed large changes of a gradient, but not always those of about 10%.", "The remaining notes are on the crystal's structure and ground state.", "Without a U, the gap in r²SCAN of a compound with moments on an open d shell can be several times too narrow."]}, "run_times": {"this_property": ["r²SCAN single point with electric field gradients (36 atoms, 72 k-points, spin-polarised): 45 s on 16 vCPUs (AMD EPYC).", "r²SCAN single point (36 atoms, 72 k-points, spin-polarised): 97 s on 16 vCPUs (AMD EPYC).", "Together these used 38 vCPU-minutes."]}}